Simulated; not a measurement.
{"formula": "TiV3Mn4", "space_group": "Pmmm", "property": "relaxed structure and formation energy", "method": {"name": "r²SCAN", "program": "dft", "known_error": "On magnetic metals in our tests, it missed measured formation enthalpies by 0.08 eV per atom and volumes by 2% on average. Its competing phases and elements may have used any of our builds. Put on one zero, their energies agreed within 0.13 meV per atom in nine of ten, but about one magnetic run in fifty ended in another state."}, "notes": ["A learned potential took the relaxation's first steps, and DFT finished it. No distortion of lower symmetry was looked for, except any that an order of spins or orbitals brings, so the crystal may be unstable against one.", "The hull is built from a list of measured and predicted phases of these elements, in the same method. Most of those were relaxed by a learned potential and then loosely by DFT, which in a few left the potential's cell as it was.", "In our tests the cohesive energies of 22 transition metals missed by 0.4 eV per atom on average, and a compound carries its elements' errors in proportion.", "The states at the Fermi level are averaged over about 0.1 eV.", "A label such as V1 counts that element's sites, in the structure's order.", "The formation energy is relative to ω-Ti (lower in r²SCAN than its usual form), bcc V and antiferromagnetic δ-Mn (lower in r²SCAN than its usual form).", "Our list of phases has no other structure of this formula, so none was compared.", "r²SCAN can give a metal moments that are too large, or that the real one lacks, and can choose the wrong order.", "r²SCAN's large moments on V made several metals' volumes over 5% too large in our tests."], "values": {"formation_energy_eV_per_atom": -0.198, "energy_above_hull_meV_per_atom": 8, "cohesive_energy_eV_per_atom": 4.15, "band_gap_eV": 0.0, "states_at_fermi_level_per_eV_per_atom": 0.51, "unenhanced_sommerfeld_coefficient_mJ_per_K2_per_mol_of_atoms": 1.21, "density_g_per_cm3": 6.6, "volume_Å3_per_atom": 13.22, "magnetic_order": "ferrimagnetic", "kind_of_order_is_decided_in_this_method": true, "net_moment_μB_per_formula_unit": 1.41, "dimensions_of_bonding": 3, "is_polar": false, "nearest_neighbours_Å": {"V–Mn": 2.54, "Ti–Mn": 2.57}, "neighbours": {"Ti": "8 Mn (4 at 2.57 and 4 at 2.64 Å), 4 V at 2.97 Å and 2 Ti at 2.98 Å", "V1": "8 Mn (4 at 2.54 and 4 at 2.57 Å) and 6 V (2 at 2.98 and 4 at 2.99 Å)", "V2": "8 Mn (4 at 2.57, 2 at 2.58 and 2 at 2.60 Å), 2 Ti at 2.97 Å and 4 V (2 at 2.98 and 2 at 2.99 Å)", "Mn1": "4 Ti at 2.57 Å, 4 V at 2.58 Å and 6 Mn (2 at 2.98 and 4 at 3.02 Å)", "Mn2": "8 V (4 at 2.57 and 4 at 2.60 Å) and 6 Mn (4 at 2.93 and 2 at 2.98 Å)", "Mn3": "6 V (2 at 2.54 and 4 at 2.57 Å), 2 Ti at 2.64 Å and 6 Mn (2 at 2.93, 2 at 2.98 and 2 at 3.02 Å)"}, "lowest_mixture_of_other_formulas": [{"formula": "TiV4Mn5", "space_group": "P4/mmm", "share_of_atoms": 0.625, "formation_energy_eV_per_atom": -0.21, "structure_is_from": "OQMD"}, {"formula": "TiV2Mn3", "space_group": "P4/mmm", "share_of_atoms": 0.375, "formation_energy_eV_per_atom": -0.199, "structure_is_from": "OQMD"}], "energy_above_that_mixture_meV_per_atom": 8}, "structure": {"cell": {"a": 2.984, "b": 4.193, "c": 8.453}, "sites": [["Ti", "1a", 0, 0, 0], ["V", "1c", 0, 0, 0.5], ["V", "2r", 0, 0.5, 0.2484], ["Mn", "1f", 0.5, 0.5, 0], ["Mn", "1h", 0.5, 0.5, 0.5], ["Mn", "2s", 0.5, 0, 0.2571]], "relaxed_in": "r²SCAN", "before_relaxation": {"source": "a calculated one from the Alexandria database", "space_group": "Pmmm", "cell": {"a": 2.895, "b": 4.11, "c": 8.205}, "sites": [["Ti", "1a", 0, 0, 0], ["V", "1c", 0, 0, 0.5], ["V", "2r", 0, 0.5, 0.2518], ["Mn", "1f", 0.5, 0.5, 0], ["Mn", "1h", 0.5, 0.5, 0.5], ["Mn", "2s", 0.5, 0, 0.2578]]}}, "notes_on_the_results": {"notes": ["The relaxed crystal is itself among the listed phases, one from Alexandria."]}, "run_times": {"relaxation_and_ground_state": ["The learned potential PET-OMat, first guess at the structure, which DFT may not use (8 atoms): 13 s on 4 vCPUs (AMD EPYC).", "r²SCAN single point, 2 runs (8 atoms, spin-polarised): 39 s (96 k-points) and 61 s (252 k-points, light settings) on 4 vCPUs (AMD EPYC).", "r²SCAN single point, 7 runs (16 atoms, spin-polarised, light settings): from 85 s (144 k-points) to 6.6 min (189 k-points) on 16 vCPUs (AMD EPYC), summing to 27 min.", "r²SCAN relaxation, 5 runs: from 6 s (8 atoms, 378 k-points, 6 steps) to 51 s (16 atoms, 216 k-points, spin-polarised, 11 steps) on 16 vCPUs (AMD EPYC), summing to 1.7 min.", "r²SCAN single point, 43 runs (8 atoms): from 8 s (288 k-points, light settings) to 44 s (288 k-points, spin-polarised, light settings) on 4 vCPUs (AMD EPYC), summing to 17 min.", "r²SCAN single point, 14 runs (spin-polarised): from 15 s to 22 s (both of those: 16 atoms, 144 k-points, light settings) on 16 vCPUs (AMD EPYC), summing to 4.0 min.", "r²SCAN relaxation (16 atoms, 216 k-points, spin-polarised, 6 steps): 14 min on 16 vCPUs (AMD EPYC).", "r²SCAN single point with band energies (8 atoms, 840 k-points, bands at 366 k-points, spin-polarised): 20 s on 16 vCPUs (AMD EPYC).", "Together these used 14 vCPU-hours."]}}